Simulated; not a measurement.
{"formula": "Ba3Sr2Ti5O15", "space_group": "C2/m", "property": "an insulator's gap by GW with its levels iterated, and r²SCAN's screening held", "method": {"name": "evGW₀, starting from the crystal as relaxed in r²SCAN", "program": "VASP 6.6.1; our DFT code", "as_run": ["evGW₀, by VASP on top of our DFT code's G₀W₀, on the structure that r²SCAN relaxed in our DFT code, without spin–orbit coupling or phonons. The levels in G are iterated, while the orbitals and the screening stay r²SCAN's."], "by_quantity": ["band gap, least direct gap: evGW₀"], "in_general": "The quasiparticle levels are put back into the Green's function until they reproduce themselves, while the orbitals and the screening stay r²SCAN's. That suits s and p semiconductors, and fails where r²SCAN's bands are poor. Spin–orbit coupling and phonons are left out. On nine simple solids it missed measured gaps, with phonons' effect removed, by 0.1 eV on average and 0.4 at worst. Those tests extrapolated the basis, where this calculation takes our DFT code's correction for it, and their errors needn't hold where compact d or f levels form a band edge. Our DFT code calculates the first step and VASP the further cycles. Our own scripts extrapolate the first step in k-points, apply our DFT code's correction for the incomplete basis, add the cycles' change, and interpolate onto denser bands.", "caveats": ["The real crystal has Ba and Sr at random. This is an ordered model of it, in a supercell of five formula units, which isn't cubic."]}, "notes": ["evGW₀, by VASP on top of our DFT code's G₀W₀, on the structure that r²SCAN relaxed in our DFT code, without spin–orbit coupling or phonons. The levels in G are iterated, while the orbitals and the screening stay r²SCAN's."], "caution": "Some of these results are doubtful; see the notes after them.", "structure": {"cell": {"a": 16.79, "b": 5.602, "c": 6.861, "beta": 105.8}, "sites": [["Ba", "2a", 0, 0, 0], ["Ba", "4i", 0.4002, 0, 0.6016], ["Sr", "4i", 0.1997, 0, 0.8006], ["Ti", "2c", 0, 0, 0.5], ["Ti", "4i", 0.2011, 0, 0.2999], ["Ti", "4i", 0.3978, 0, 0.0995], ["O", "2b", 0, 0.5, 0], ["O", "4f", 0.25, 0.25, 0.5], ["O", "4i", 0.1006, 0, 0.3996], ["O", "4i", 0.2994, 0, 0.1989], ["O", "8j", 0.0523, 0.2475, 0.7002], ["O", "8j", 0.1533, 0.2504, 0.0971]], "relaxed_in": "r²SCAN", "starting_structure": "a guess, made by putting Sr on some of the Ba sites of a supercell of BaTiO3"}, "values": {"band_gap_by_evGW₀_in_eV": 3.61, "least_direct_gap_by_evGW₀_in_eV": 3.73}, "notes_on_the_results": {"notes": ["Band gap by evGW₀: 3.61 eV, indirect, from the zone-boundary point k = (1, 0, −0.5) to Γ. The least direct gap is 3.73 eV, at a point near k = (0.1, 0.06, 0.11). Here k is in the reciprocal axes of the conventional cell.", "Between the two edge states r²SCAN gives a gap of 2.20 eV, one step of GW from it gives 3.26 and evGW₀ gives 3.61.", "One step keeps only the share Z of the correction, 0.73 at the top and 0.74 at the bottom.", "Convergence: the first step is our DFT code's, extrapolated in its k-mesh, and with that program's own correction for its incomplete basis, which VASP's cycles lack. What the cycles add to it is VASP's, on 6 k-points with the screening cut off at 100 eV. The numerical error is about ±0.26 eV, its largest part from the first step. That error's share from the basis isn't measured for this crystal, but is taken as 40% of G₀W₀'s correction for it, and at least 0.25 eV, with more for the cycles.", "The compact d levels of Ti converge very slowly with the basis in GW, so where they form a band edge, the gap rests on our DFT code's correction for that basis, and may be off by a few tenths of an eV. But its accuracy isn't established for Ti, where the error may be larger."], "on_the_method": {"caveats": ["The compact d levels of Ti converge very slowly with the basis in GW, so where they form a band edge, the gap rests on our DFT code's correction for that basis, and may be off by a few tenths of an eV. But its accuracy isn't established for Ti, where the error may be larger.", "The numerical error is about ±0.26 eV, its largest part from the first step. That error's share from the basis isn't measured for this crystal, but is taken as 40% of G₀W₀'s correction for it, and at least 0.25 eV, with more for the cycles."], "uncertainty_of_the_calculation": {"band gap": "0.26 eV"}}}, "run_times": {"this_calculation": ["Our DFT code, G₀W₀@r²SCAN quasiparticle energies with their ground state, 2 runs (25 atoms, 805 bands, 100 eV screening cutoff): 36 s (12 k-points) and 46 s (20 k-points) on 16 vCPUs.", "Our DFT code, G₀W₀@r²SCAN quasiparticle energies without the basis correction, with their ground state (25 atoms, 20 k-points, 805 bands, 100 eV screening cutoff): 1.8 min on 16 vCPUs (Intel Xeon).", "Our DFT code, G₀W₀@r²SCAN quasiparticle energies with the basis correction, with their ground state (25 atoms, 20 k-points, 554 bands, 100 eV screening cutoff): 1.9 min on 16 vCPUs (Intel Xeon).", "Our DFT code, r²SCAN single point with band energies (25 atoms, 36 k-points, bands at 8 k-points): 12 s on 4 vCPUs (Intel Xeon)."]}}